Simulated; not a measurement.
{"formula": "Nb4NiRu5", "space_group": "C2/m", "property": "magnetic ground state among collinear orders", "method": {"name": "r²SCAN", "program": "dft", "known_error": "On metals of V to Ni other than oxides and halides in our tests, it told rightly whether a magnet has a net moment or is an antiferromagnet in 82 of 96, made strong magnets' net moments 14% too large on average, and gave moments to 13 of 22 that have no magnetic order. Its competing phases and elements may have used any of our builds. Put on one zero, their energies agreed within 0.13 meV per atom in nine of ten, but about one magnetic run in fifty ended in another state."}, "notes": ["The moments are spins alone, and a site's is that within a sphere whose radius is about 0.4 of its atom's shortest bond.", "A label such as Nb1 counts that element's sites, in the structure's order.", "Plain r²SCAN's moments in the antiferromagnetic metals that we tested were about right where the measured ones are large, but 1 to 2 μB too high where those are about 2 μB or less. Plain r²SCAN also gives moments, small or large, to many metals that have no magnetic order."], "caution": "Some of these results are doubtful; see the notes after them.", "structure": {"cell": {"a": 14.32, "b": 4.223, "c": 5.335, "beta": 110.33}, "sites": [["Nb", "4i", 0.1958, 0, 0.1306], ["Nb", "4i", 0.418, 0, 0.6574], ["Ni", "2a", 0, 0, 0], ["Ru", "2c", 0, 0, 0.5], ["Ru", "4i", 0.203, 0, 0.62], ["Ru", "4i", 0.3846, 0, 0.1352]], "relaxed_in": "r²SCAN", "starting_structure": "a calculated one from the Alexandria database"}, "values": {"magnetic_order": "antiferromagnetic", "kind_of_order_is_decided_in_this_method": true, "net_moment_μB_per_formula_unit": 0.0, "site_moments_μB": {"Nb1": [0.03, -0.03], "Ni": [0.43, -0.43]}, "list_of_orders": [{"order": "the ground state's order (spins opposed in all of the Ni–Ni pairs at 4.22 Å, none at 5.34 Å and half at 7.46 Å)", "energy_meV_per_magnetic_atom": -7.9}, {"order": "spins opposed in all of the Ni–Ni pairs at 4.22 Å, all at 5.34 Å and half at 7.46 Å", "energy_meV_per_magnetic_atom": -5.8}, {"order": "parallel spins", "energy_meV_per_magnetic_atom": 0}, {"order": "spins opposed in none of the Ni–Ni pairs at 4.22 Å, none at 5.34 Å and all at 7.46 Å", "energy_meV_per_magnetic_atom": 3.5}]}, "ground_state": {"method": "r²SCAN", "program": "dft", "energy_above_hull_meV_per_atom": 40}, "notes_on_the_results": {"notes": ["By their coarse meshes of k-points, the list's energies can be several meV off.", "Spins are opposed in all of the Ni–Ni pairs at 4.22 Å and in none at 5.34 Å. The spins form alternating (110) layers, 4.0 Å apart. DFT often gives a metal weak moments that the real one lacks, so this one's may not be real.", "This is the lowest state found from eight collinear starts. The list's distances and energies, per Ni, are from rougher runs with fewer k-points, on the structure relaxed from parallel spins. With the two compared states relaxed and with the full k-points, this state lies 10.8 meV per Ni below parallel spins. The list leaves out further states, from +5.2 up."]}}